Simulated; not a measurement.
{"formula": "Rb3ZnH5", "space_group": "I4/mcm", "property": "spin–orbit splittings at the band edges", "method": {"name": "r²SCAN with spin–orbit coupling", "program": "dft", "known_error": "In our tests on 11 semiconductors with no atom heavier than tellurium, r²SCAN's split-off energies were typically 5% under the measured ones (in Carrier and Wei, arXiv:cond-mat/0403409), while its gaps are usually too narrow, and its spin splittings have had only one test against measurement (Sakano et al., arXiv:1205.3005)."}, "notes": ["The bands, and so the gap, were made self-consistent with spin–orbit coupling, with no atom moved.", "The crystal has an inversion, which with time reversal keeps every level twofold, so no band's spins are split.", "Coordinates of k are in the reciprocal axes of the conventional cell.", "The remaining notes are on the crystal's structure and ground state.", "The gap in r²SCAN is typically 20 to 30% too narrow, by our tests."], "values": {"r²SCAN_gap_without_the_coupling_eV": 3.73, "r²SCAN_gap_with_the_coupling_eV": 3.73, "valence_top_at": "Γ", "conduction_bottom_at": "near k = (0.23, 0, 0.02)", "valence_spin_splitting_meV": 0, "valence_spin_splitting_coefficient_α_eV_Å": 0, "conduction_spin_splitting_meV": 0, "conduction_spin_splitting_coefficient_α_eV_Å": 0}, "structure": {"cell": {"a": 7.833, "c": 11.616}, "sites": [["Rb", "4a", 0, 0, 0.25], ["Rb", "8h", 0.1787, 0.6787, 0], ["Zn", "4b", 0, 0.5, 0.25], ["H", "4c", 0, 0, 0], ["H", "16l", 0.1201, 0.6201, 0.334]], "relaxed_in": "r²SCAN", "starting_structure": "a calculated one from the Materials Project"}, "ground_state": {"method": "r²SCAN", "program": "dft", "energy_above_hull_meV_per_atom": 0, "magnetic_order": "none"}, "notes_on_the_results": {"notes": ["Without the coupling, neither edge is a threefold level that lies clear of the other bands, so no split-off energy is given."]}, "run_times": {"this_property": ["r²SCAN+SOC single point with band energies (18 atoms, 3×3×3 k-mesh, with a search for the band edges over many further k-points): 10 s on 16 vCPUs (AMD EPYC)."]}}